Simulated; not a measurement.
{"formula": "Na2LiSnBr6", "space_group": "R3", "property": "Bader charges", "method": {"name": "r²SCAN+rVV10, with Bader's analysis of the density", "program": "our DFT code", "known_error": "In our tests on over 100 crystals, our DFT code's and VASP's mean charges of an element differed by 0.01 e in the median, and by about 0.3 e at most, in perchlorates, where our DFT code's match a calculation with all the electrons."}, "notes": ["A Bader charge is not an oxidation state: in a salt it's usually smaller, and in an alloy it also counts how the atoms share the space.", "Our own script averages the atoms' charges, and gives any maximum of the density on a bond between two like atoms of a non-metal or metalloid to those atoms.", "The values leave out spin–orbit coupling.", "The remaining notes are on the crystal's structure and ground state.", "r²SCAN+rVV10 can choose the wrong magnetic order, or give one to a crystal that really has none."], "caution": "The crystal's structure or ground state is in some doubt; see the notes after the results.", "values": {"mean_charges_e": {"Na": 0.87, "Li": 0.91, "Sn": 1.43, "Br": -0.68}, "mean_basin_volumes_Å3": {"Na": 9.3, "Li": 4.0, "Sn": 18.6, "Br": 40.8}}, "structure": {"cell": {"a": 6.988, "c": 20.647}, "sites": [["Na", "3a", 0, 0, 0], ["Na", "3a", 0, 0, 0.4972], ["Li", "3a", 0, 0, 0.6697], ["Sn", "3a", 0, 0, 0.3221], ["Br", "9b", 0.0042, 0.3574, 0.0716], ["Br", "9b", 0.0073, 0.6688, 0.2508]], "relaxed_in": "r²SCAN+rVV10", "starting_structure": "a calculated one from the Alexandria database"}, "ground_state": {"method": "r²SCAN+rVV10", "program": "our DFT code", "energy_above_hull_meV_per_atom": 63, "magnetic_order": "antiferromagnetic"}, "notes_on_the_results": {"notes": ["The remaining notes are on the crystal's structure and ground state.", "In r²SCAN+rVV10, a gap as narrow as this crystal's is often half the real one, or less.", "By the formula's charges, its Sn has a partly filled s shell, so in the real crystal those ions may split into two valences, and have no moments. In our tests the lowest forms of BaBiO₃, SrBiO₃ and BiO₂ had two Bi sites and no moments."]}, "run_times": {"this_property": ["Our DFT code, r²SCAN+rVV10 single point with Bader charges (20 atoms, 81 k-points, spin-polarised): 56 s on 16 vCPUs (Intel Xeon)."]}}